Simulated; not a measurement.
{"series": "Capture at the levels of C_Si–Sb_Si in silicon", "what_changes": "the charge", "about": "These values are gathered from the members' own records, and the series may have further members that aren't given here. A pair of members is compared in the methods that have both. The methods disagree on it if two put it in opposite orders, each by more than any stated margin, and it's otherwise too close to tell if one is within that margin. Signs are counted likewise. A percentage is null where the mean size is within the margin. Agreement between methods doesn't show that they're right.", "quantities": [{"quantity": "the level above the valence band, in eV", "methods_and_checks": ["DFT, in supercells of 120 to 224 sites, with the screened hybrid HSE06, r²SCAN with 1/ε∞ of exact exchange (DD-r²SCAN), the middle-range hybrid HISS and plain r²SCAN. Each has its own band edges and its own curves, along the line between the two charges' minima. A small v is a vacancy. HSE06's levels passed their lab check, missing 55 measured ones, mostly in Si, Ge and GaN, by 0.13 eV on average (10% of the gap), while HISS's and r²SCAN's failed it. HSE06's differences within a host missed by 0.14 eV, nearly their own mean size, its only three in oxides were about 0.4 eV too shallow, and no gate oxide or silicon nitride was checked."], "members": [{"member": "(+1/0)", "note": "Its own record has further notes.", "HSE06": 1.02, "DD-r²SCAN": 0.9, "HISS": 1.22, "r²SCAN": 0.67}, {"member": "(0/-1)", "note": "It's outside the gap in r²SCAN.", "HSE06": 1.12, "DD-r²SCAN": 1.09, "HISS": 1.38, "r²SCAN": 0.84}], "agreement": {"margin": 0.03, "all methods": {"on_each_member's_sign": {"agree": 2, "disagree": 0}, "on_each_pair's_order": {"disagree": 0}}, "DD-r²SCAN against HSE06": {"on_each_member's_sign": {"agree": 2, "disagree": 0}, "on_each_pair's_order": {"disagree": 0}, "mean_difference": -0.075, "mean_absolute_difference_as_percent_of_the_mean_size": 7.0, "mean_absolute_difference_in_changes_between_members_as_percent_of_their_mean_size": 90.0}, "HISS against HSE06": {"on_each_member's_sign": {"agree": 2, "disagree": 0}, "on_each_pair's_order": {"disagree": 0}, "mean_difference": 0.23, "mean_absolute_difference_as_percent_of_the_mean_size": 21.5, "mean_absolute_difference_in_changes_between_members_as_percent_of_their_mean_size": 60.0}, "r²SCAN against HSE06": {"on_each_member's_sign": {"agree": 2, "disagree": 0}, "on_each_pair's_order": {"disagree": 0}, "mean_difference": -0.315, "mean_absolute_difference_as_percent_of_the_mean_size": 29.4, "mean_absolute_difference_in_changes_between_members_as_percent_of_their_mean_size": 70.0}}}, {"quantity": "the mean of the two charges' relaxation energies, in eV"}, {"quantity": "the classical barrier to capturing an electron, in eV, where the level is in the gap and the curves give one under 2.5", "methods_and_checks": ["DFT, in supercells of 120 to 224 sites, with the screened hybrid HSE06, r²SCAN with 1/ε∞ of exact exchange (DD-r²SCAN), the middle-range hybrid HISS and plain r²SCAN. Each has its own band edges and its own curves, along the line between the two charges' minima. A small v is a vacancy. These missed their lab check: half of 16 in HSE06 were 0.12 to 2.3 eV where the measured activation energy is under 0.09, so a high one doesn't show that the real capture is slow."], "members": [{"member": "(+1/0)", "note": "Its own record has further notes. HSE06's, DD-r²SCAN's, HISS's and r²SCAN's rest on an extended curve.", "HSE06": 0.02, "DD-r²SCAN": 0.0, "HISS": 0.04, "r²SCAN": 0.01}, {"member": "(0/-1)", "HSE06": 0.04, "DD-r²SCAN": 0.02, "HISS": 0.03}], "agreement": {"margin": 0.03, "all methods": {"on_each_member's_sign": {"agree": 0, "disagree": 0, "too_close_to_tell": 2}, "on_each_pair's_order": {"agree": 0, "disagree": 0}}, "DD-r²SCAN against HSE06": {"on_each_member's_sign": {"agree": 0, "disagree": 0, "too_close_to_tell": 2}, "on_each_pair's_order": {"agree": 0, "disagree": 0}, "mean_difference": -0.02, "mean_absolute_difference_as_percent_of_the_mean_size": null, "mean_absolute_difference_in_changes_between_members_as_percent_of_their_mean_size": null}, "HISS against HSE06": {"on_each_member's_sign": {"agree": 0, "disagree": 0, "too_close_to_tell": 2}, "on_each_pair's_order": {"agree": 0, "disagree": 0}, "mean_difference": 0.005, "mean_absolute_difference_as_percent_of_the_mean_size": null, "mean_absolute_difference_in_changes_between_members_as_percent_of_their_mean_size": null}}}, {"quantity": "the classical barrier to capturing a hole, in eV, where the level is in the gap and the curves give one under 2.5", "methods_and_checks": ["DFT, in supercells of 120 to 224 sites, with the screened hybrid HSE06, r²SCAN with 1/ε∞ of exact exchange (DD-r²SCAN), the middle-range hybrid HISS and plain r²SCAN. Each has its own band edges and its own curves, along the line between the two charges' minima. A small v is a vacancy. These missed their lab check: half of 16 in HSE06 were 0.12 to 2.3 eV where the measured activation energy is under 0.09, so a high one doesn't show that the real capture is slow."], "members": [{"member": "(+1/0)", "note": "Its own record has further notes. HSE06's rests on an extended curve.", "DD-r²SCAN": 0.08, "r²SCAN": 0.04}, {"member": "(0/-1)", "note": "HSE06's, DD-r²SCAN's and HISS's rest on an extended curve."}]}]}